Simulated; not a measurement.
{"formula": "ZnMnTeO6", "space_group": "P-31c", "property": "lattice thermal conductivity", "of": {"temperature_K": 300}, "method": {"name": "the phonons' Boltzmann equation with three-phonon, four-phonon and isotope scattering but none by spins, and wave-like tunnelling between branches, on forces from r²SCAN+U", "program": "The DFT code, phono3py 4.13 and FourPhonon 1.3, with our own scripts for the force constants", "known_error": "In our test of r²SCAN near 300 K on 44 crystals that are bonded in three dimensions, it lay typically 13% above single crystals' measured values and 50% above polycrystals', and one in ten was off by a factor of 2. None of those was a metal or a magnet, or held hydrogen."}, "notes": ["The crystal is taken as perfectly ordered, and any mixing of its elements on one kind of site, as in a solid solution, would usually lower the conductivity, and greatly if their masses differ widely.", "The conductivity is a mean over directions, for the perfect lattice as it is at 0 K, whether or not that survives to this temperature.", "The force constants were fitted to the forces in 40 randomly displaced supercells, with Born charges found by perturbation theory with PBEsol+U, on the crystal as relaxed in that, with a U of 3.9 eV on Mn.", "The strongest bonds set the cubic forces' share, which says little of a loosely held atom.", "The carriers' medians are weighted by the heat that each mode carries, and that of the free path needn't be the product of the other two. These medians follow whichever modes still carry the heat, so more scattering can raise them.", "The carriers' speed along a direction is only its part that way, and the figures that name no direction are of the mean.", "Branches are counted from the lowest at each wavevector.", "The phonons' mesh has 405 wavevectors, and a listed mode's share of the heat is that of all its equivalent wavevectors together. The modes nearest Γ also stand for the longer waves that the mesh misses, so their shares, and those of the lowest frequencies, depend on the mesh.", "Tunnelling between branches is in the conductivity, and is left out of the shares of the heat and of the medians.", "The heat capacity and the diffusivity too are the vibrations' alone.", "Wavevectors q are in the reciprocal axes of the conventional cell.", "The values leave out spin–orbit coupling.", "The remaining notes are on the crystal's structure and ground state.", "In our tests on oxides, the gap in r²SCAN with a U missed measured ones by 0.5 eV on average, and was about as often too wide as too narrow.", "r²SCAN+U can choose the wrong magnetic order, or give one to a crystal that really has none."], "values": {"conductivity_W_per_m_K": 8.5, "conductivity_by_axis_W_per_m_K": {"a": 10, "b": 10, "c": 5.0}, "isotopically_pure_conductivity_W_per_m_K": 8.6, "conductivity_in_100_nm_grains_W_per_m_K": 5.5, "conductivity_by_axis_within_one_100_nm_grain_W_per_m_K": {"a": 6.5, "b": 6.5, "c": 3.6}, "frequency_below_which_heat_is_carried_in_100_nm_grains_cm-1": {"50%": 95, "90%": 343}, "percent_of_heat_by_the_lowest_three_branches_in_100_nm_grains": 51, "lattice_thermal_diffusivity_mm2_per_s": 3.1, "isochoric_heat_capacity_MJ_per_m3_K": 2.77, "heat_carriers": {"median_free_path_nm": 36, "median_speed_km_per_s": 3.4, "median_lifetime_ps": 9.4, "percent_of_heat_capacity_that_carries_half_the_heat": 0.82}, "heat_carriers_along_the_best_direction": {"median_speed_km_per_s": 3.0, "median_lifetime_ps": 10, "percent_of_heat_capacity_that_carries_half_the_heat": 0.48}, "heat_carriers_along_the_worst_direction": {"median_speed_km_per_s": 2.0, "median_lifetime_ps": 8.6, "percent_of_heat_capacity_that_carries_half_the_heat": 0.67}, "frequency_below_which_heat_is_carried_cm-1": {"50%": 74, "90%": 266}, "percent_of_heat_by_frequency_cm-1": {"0 to 50": 20, "50 to 100": 46, "100 to 150": 16, "150 to 200": 5, "200 to 250": 2, "250 to 300": 2, "300 to 350": 3, "350 to 400": 3, "over 400": 3}, "percent_of_heat_by_branch": {"1": 9, "2": 31, "3": 23, "4": 7, "5": 9, "6": 1, "7 to 54": 19}, "modes_that_carry_the_most_heat": [{"branch": 2, "at": "q = (1/9, 0, 0)", "equivalent_wavevectors": 6, "frequency_cm-1": 35, "speed_km_per_s": 3.9, "lifetime_ps": 100, "percent_of_heat": 11.1}, {"branch": 3, "at": "q = (1/9, 0, 0)", "equivalent_wavevectors": 6, "frequency_cm-1": 63, "speed_km_per_s": 7.2, "lifetime_ps": 25, "percent_of_heat": 9.0}, {"branch": 3, "at": "q = (1/9, 0, 1/5)", "equivalent_wavevectors": 12, "frequency_cm-1": 70, "speed_km_per_s": 6.5, "lifetime_ps": 12, "percent_of_heat": 6.1}, {"branch": 2, "at": "q = (1/9, 0, 1/5)", "equivalent_wavevectors": 12, "frequency_cm-1": 40, "speed_km_per_s": 3.4, "lifetime_ps": 26, "percent_of_heat": 3.7}, {"branch": 2, "at": "q = (1/9, 0, 2/5)", "equivalent_wavevectors": 12, "frequency_cm-1": 60, "speed_km_per_s": 3.3, "lifetime_ps": 30, "percent_of_heat": 3.1}, {"branch": 2, "at": "q = (2/9, −1/9, 1/5)", "equivalent_wavevectors": 6, "frequency_cm-1": 65, "speed_km_per_s": 3.5, "lifetime_ps": 38, "percent_of_heat": 2.4}, {"branch": 3, "at": "q = (0, 0, 1/5)", "equivalent_wavevectors": 2, "frequency_cm-1": 41, "speed_km_per_s": 5.4, "lifetime_ps": 31, "percent_of_heat": 2.1}, {"branch": 5, "at": "q = (1/9, 0, 2/5)", "equivalent_wavevectors": 12, "frequency_cm-1": 91, "speed_km_per_s": 4.8, "lifetime_ps": 8.6, "percent_of_heat": 1.9}], "heat_capacity_weighted_anharmonic_linewidth_percent_of_frequency": 1.4, "cubic_forces_at_classical_thermal_displacements_percent_of_harmonic": 12, "four_phonon_percent_of_heat_carrying_phonons_scattering": 10, "tunnelling_percent_of_conductivity": 3}, "structure": {"cell": {"a": 4.981, "c": 8.979}, "sites": [["Zn", "2b", 0, 0, 0], ["Mn", "2c", "1/3", "2/3", 0.25], ["Te", "2d", "2/3", "1/3", 0.25], ["O", "12i", 0.0042, 0.3584, 0.1342]], "relaxed_in": "r²SCAN+U (U = 1.7 eV on Mn)", "starting_structure": "a calculated one from the Alexandria database"}, "ground_state": {"method": "r²SCAN+U", "program": "dft", "energy_above_hull_meV_per_atom": 0, "magnetic_order": "antiferromagnetic"}, "notes_on_the_results": {"notes": ["The forces are those of the antiferromagnetic state that was calculated, at 0 K. Its spins then have less symmetry than the crystal, so the fit averages the force constants over their domains, and misses the harmonic forces by 0.9%. Heat that the spins carry is left out, and so is their scattering of phonons. That scattering would lower the lattice's part, above all where the spins are disordered. In our test at 300 K, MnF₂, MnO and MnTe, and NiO and Fe₂O₃ with a U, came out at 0.7 to 1.4 times their measured conductivities, but Cr₂O₃ at 3.4 times.", "The conductivity would be 13% higher without four-phonon scattering, and unchanged in the relaxation-time approximation.", "Our own correction for the longest sound waves, which phono3py's mesh samples poorly, gives 15% of the conductivity.", "The grains' walls are taken to scatter every phonon. The conductivity in grains includes 0.29 W/(m K) of tunnelling, which was calculated again with the walls' scattering added to the modes' widths. The values by axis within one grain include tunnelling.", "Tunnelling isn't calculated again for the mean values without four-phonon scattering and with one isotope of each element, but is held at 0.29 W/(m K).", "By the fitted force constants, the lowest optical mode at Γ is 75 cm⁻¹, moving the atoms mostly perpendicular to c, with 47% of its kinetic energy on Te, 32% on O and 20% on Mn; and the lowest mode of the waves that double the cell, at A, is 48 cm⁻¹, moving the atoms mostly perpendicular to c, with 40% of its kinetic energy on Te, 28% on O, 17% on Mn and 15% on Zn. A mode can be low because its atoms are heavy, so these shares needn't show which atom is held most loosely.", "A separate calculation of its harmonic spectrum, by frozen waves, found no imaginary mode at its own wavevectors."]}, "run_times": {"this_property": ["Drawing of randomly displaced supercells: 3 s on 4 vCPUs (Intel Xeon).", "r²SCAN+U single point, 21 runs (spin-polarised): from 25 s (180 atoms, 1 k-point) to 94 s (144 atoms, 4 k-points) on 16 vCPUs, summing to 16 min.", "r²SCAN+U single point, 14 runs (spin-polarised): from 41 s (108 atoms, 3 k-points) to 5.8 min (180 atoms, 1 k-point) on 4 vCPUs, summing to 33 min.", "r²SCAN+U single point, 9 runs (spin-polarised): from 4 s (108 atoms, 4 k-points) to 5 s (180 atoms, 4 k-points) on one H100 GPU, summing to 38 s.", "PBEsol+U single point (36 atoms, 24 k-points, spin-polarised): 20 s on 4 vCPUs (AMD EPYC 9R45).", "PBEsol+U single point (36 atoms, 90 k-points, spin-polarised): 27 s on 16 vCPUs (Intel Xeon).", "PBEsol+U relaxation (36 atoms, 24 k-points, spin-polarised, 6 steps): 38 s on 4 vCPUs (Intel Xeon 6975P-C).", "PBEsol+U single point with band energies, 3 runs (36 atoms, 90 k-points, spin-polarised): from 39 s (bands at 10 k-points) to 3.1 min (bands at 36 k-points) on 4 vCPUs (Intel Xeon), summing to 5.2 min.", "PBEsol+U DFPT permittivity and Born charges with their ground state (36 atoms, 54 k-points, further k-points of its own for the field's response, spin-polarised): 2.0 min on 16 vCPUs (AMD EPYC).", "phono3py and FourPhonon, phonon Boltzmann transport with three-phonon scattering and randomly sampled four-phonon processes, after a fit of force constants to given forces (18 atoms, 405 three-phonon q-points): 3.9 min on 16 vCPUs (AMD EPYC).", "Together these used 8.6 vCPU-hours and 38 s of an H100."]}}